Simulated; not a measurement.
{"formula": "PbRhH2F8", "space_group": "C2/m", "property": "electric field gradients and quadrupole couplings", "method": {"name": "r²SCAN+rVV10", "program": "dft", "known_error": "In our tests on 74 crystals, none a known magnet or with a U, 83 quadrupole couplings lay typically 10% from the measured ones, but small ones can be far off, and in four salts with nearly degenerate d orbitals Fe's Mössbauer splittings were mostly 1.6 to 3 times too large."}, "notes": ["The gradients are for atoms at rest. Vzz is the tensor's principal value of largest size. A coupling is the size of eQVzz/h, for the isotope's tabulated quadrupole moment Q (Stone, IAEA, INDC(NDS)-0833, 2021). A site's number counts its element's sites in the structure's order.", "Spin–orbit coupling is left out, which can move the gradients at and beside Pb. In our tests it moved some heavy elements' by next to nothing, and Bi's in Bi₂Se₃ by over half.", "We haven't compared a gradient at Pb with measurement, so the known error doesn't cover it.", "The gradients are those of the magnetic state, whose order, uneven filling of the orbitals or slight distortion can give a site a gradient or an asymmetry that the structure's symmetry forbids. Where it makes a site's atoms differ, the largest is given. An NQR line leaves out the hyperfine field of that order, which would split it.", "Our tests had no ²H.", "The remaining notes are on the crystal's structure and ground state.", "Without a U, the gap in r²SCAN+rVV10 of a compound with moments on an open d shell can be several times too narrow.", "The magnetic orders were compared without spin–orbit coupling, which is strong on Rh, and can change which is lowest.", "r²SCAN+rVV10 can choose the wrong magnetic order, or give one to a crystal that really has none."], "caution": "Some of these results are doubtful; see the notes after them.", "values": {"sites": {"Pb": {"Vzz_1e21_V_per_m2": -34.6, "asymmetry": 0.52}, "Rh": {"Vzz_1e21_V_per_m2": -19.3, "asymmetry": 0.95}, "H": {"Vzz_1e21_V_per_m2": 2.22, "asymmetry": 0.02, "Vzz_axis": "towards a neighbouring F", "isotope": "2H", "quadrupole_coupling_size_MHz": 0.153, "highest_NQR_line_MHz": 0.116}, "F1": {"Vzz_1e21_V_per_m2": 14.3, "asymmetry": 0.14}, "F2": {"Vzz_1e21_V_per_m2": 17.1, "asymmetry": 0.02}, "F3": {"Vzz_1e21_V_per_m2": 15.9, "asymmetry": 0.24}}}, "structure": {"cell": {"a": 8.268, "b": 5.32, "c": 7.03, "beta": 101.61}, "sites": [["Pb", "2a", 0, 0, 0], ["Rh", "2c", 0, 0, 0.5], ["H", "4i", 0.2909, 0, 0.768], ["F", "4i", 0.2343, 0, 0.5607], ["F", "4i", 0.3085, 0, 0.912], ["F", "8j", -0.0062, 0.2432, 0.296]], "relaxed_in": "r²SCAN+rVV10", "starting_structure": "a calculated one from the Alexandria database"}, "ground_state": {"method": "r²SCAN+rVV10", "program": "dft", "energy_above_hull_meV_per_atom": 67, "magnetic_order": "antiferromagnetic"}, "notes_on_the_results": {"notes": ["Where the asymmetry is near 1, Vzz's sign and axis say little."]}, "run_times": {"this_property": ["r²SCAN+rVV10 single point with electric field gradients (24 atoms, 144 k-points, spin-polarised): 2.3 min on 16 vCPUs (Intel Xeon)."]}}